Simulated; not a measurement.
{"formula": "WOI3", "space_group": "P4_2/mnm", "property": "relaxed structure and formation energy", "method": {"name": "r²SCAN+U+rVV10 (U = 3 eV on W)", "program": "dft", "known_error": "On oxides and halides with a U in our tests, it missed measured formation enthalpies by 0.03 eV per atom and volumes by 2% on average. Its competing phases and elements may have used one too. Put on one zero, their energies agreed within 0.13 meV per atom in nine of ten, but about one magnetic run in fifty ended in another state."}, "notes": ["The values with spin–orbit coupling rest on a further run, with no atom moved and the spins started along c. All the others leave it out.", "The hull is built from a list of measured and predicted phases of these elements, in the same method. Most of those were relaxed by a learned potential and then loosely by DFT, which in a few left the potential's cell as it was.", "The energies of the metals with a U, and of O₂, F₂ and Cl₂, each have a shift that is fitted to measured formation enthalpies.", "A label such as I1 counts that element's sites, in the structure's order.", "The formation energy is relative to W's fitted energy, O₂'s fitted energy and solid I₂.", "The formation energy isn't corrected for spin–orbit coupling.", "The magnetic orders were compared without spin–orbit coupling, which is strong on W, and can change which is lowest.", "r²SCAN+U+rVV10 can choose the wrong magnetic order, or give one to a crystal that really has none.", "A U can give moments to a compound with one d electron that really has none, as it does the metal SrVO₃, and VO₂, whose ions really pair."], "caution": "Some of these results are doubtful; see the notes after them.", "values": {"formation_energy_eV_per_atom": -0.705, "energy_above_hull_meV_per_atom": 17, "band_gap_eV": 0.68, "gap_is_direct": false, "least_direct_gap_eV": 0.81, "density_g_per_cm3": 6.32, "volume_Å3_per_atom": 30.49, "magnetic_order": "antiferromagnetic", "kind_of_order_is_decided_in_this_method": true, "net_moment_μB_per_formula_unit": 0.0, "band_gap_with_spin_orbit_eV": 0.62, "dimensions_of_bonding": 1, "is_polar": false, "nearest_neighbours_Å": {"W–O": 1.89, "W–I": 2.68}, "neighbours": {"W": "2 O at 1.89 Å (175° apart) and 4 I (2 at 2.68 and 2 at 2.84 Å) [WO₂I₄ octahedron, angles 86 to 94°]", "O": "2 W at 1.89 Å (175° apart)", "I1": "2 W at 2.84 Å (94° apart)", "I2": "1 W at 2.68 Å"}, "shortest_distances_of_other_pairs_Å": {"W–W": 3.78}, "lowest_mixture_of_other_formulas": [{"formula": "WI3", "space_group": "P3_112", "share_of_atoms": 0.511, "formation_energy_eV_per_atom": -0.254, "structure_is_by_analogy": true}, {"formula": "W17O47", "space_group": "P2/m", "share_of_atoms": 0.272, "formation_energy_eV_per_atom": -2.175, "structure_is_from": "the Materials Project"}, {"formula": "I2", "share_of_atoms": 0.217}], "energy_above_that_mixture_meV_per_atom": 17}, "structure": {"cell": {"a": 12.693, "c": 3.784}, "sites": [["W", "4f", 0.116, 0.116, 0], ["O", "4g", 0.3888, 0.6112, 0], ["I", "4g", 0.1075, 0.8925, 0], ["I", "8i", 0.1089, 0.3273, 0]], "relaxed_in": "r²SCAN+U+rVV10 (U = 3 eV on W)", "before_relaxation": {"source": "a calculated one from the Materials Project", "space_group": "P4_2/mnm", "cell": {"a": 13.987, "c": 3.868}, "sites": [["W", "4f", 0.107, 0.107, 0], ["O", "4g", 0.3979, 0.6021, 0], ["I", "4g", 0.0992, 0.9008, 0], ["I", "8i", 0.0987, 0.3007, 0]]}}, "notes_on_the_results": {"notes": ["DFT reaches this structure both by itself and after a learned potential has taken the relaxation's first steps. No distortion of lower symmetry was looked for, except any that an order of spins or orbitals brings, so the crystal may be unstable against one.", "Through its 2 O and 4 I, W shares an edge with 1 W, and corners with 2 W (W–O–W 175°).", "The strongest bonds, judged by their lengths, form chains, and the shortest contact between those is I–I at 4.13 Å.", "Learned potentials relaxed some other structures of this formula and put them higher, and DFT didn't calculate them, so one may still be lower.", "Occupations of the d shells' natural orbitals, out of 1 for each spin, with U = 3 eV on W: W, majority 0.99, 0.49, 0.42, 0.41, 0.40 and minority 0.47, 0.37, 0.27 × 2, 0.18.", "The electrons with a U may settle in several states, and this is the lowest that a search found in this cell.", "The band gap is indirect, from Γ to a point near k = (0.39, 0.39, 0.12). The least direct gap lies at a point near k = (0.1, 0.1, 0). Here k is in the reciprocal axes of the conventional cell.", "A U works against bonds between atoms of Mo or W, and favours moments in their place. In our tests the U stretched the Mo–Mo pairs of four halides 0.6 to 0.7 Å beyond their measured lengths, which r²SCAN alone missed by 0.2 to 0.3. It stretched two other crystals' by 0.2, and left several as they were. In this crystal, atoms of Mo or W have moments, and their polyhedra share edges or faces. Not all such neighbours really bond. But if these do, their moments, their couplings and the gap may be false, and a form with shorter bonds may be more stable. An oxide may also seem much more stable than it is: of 36 with such moments, the U lowered the energy above the hull in 28, and by over 100 meV per atom in 11.", "The gap in r²SCAN+U+rVV10 may be too narrow, but a U on Mo or W can also open a gap in a crystal that is really a metal."]}, "run_times": {"relaxation_and_ground_state": ["r²SCAN+U+rVV10 single point, 7 runs (20 atoms): from 22 s (32 k-points, light settings) to 51 s (12 k-points, spin-polarised) on 4 vCPUs (AMD EPYC), summing to 4.4 min.", "r²SCAN+U+rVV10 single point, 16 runs (spin-polarised): from 13 s (20 atoms, 32 k-points, light settings) to 64 s (80 atoms, 2×2×2 k-mesh, light settings) on 16 vCPUs (AMD EPYC), summing to 7.1 min.", "r²SCAN+U+rVV10 search for the lowest filling of the orbitals, 3 runs (20 atoms, 4 k-points, spin-polarised, light settings): 51 s to 3.2 min each on 4 vCPUs (AMD EPYC), summing to 6.8 min.", "r²SCAN+U+rVV10 relaxation, 5 runs (20 atoms, spin-polarised): from 16 s (16 k-points, 2 steps) to 48 s (90 k-points, 5 steps) on 16 vCPUs (AMD EPYC), summing to 2.9 min.", "r²SCAN+U+rVV10 single point with band energies, 3 runs (20 atoms, spin-polarised): from 18 s (20 k-points, bands at 13 k-points) to 56 s (90 k-points, bands at 28 k-points) on 16 vCPUs (AMD EPYC), summing to 2.2 min.", "r²SCAN+U+rVV10+SOC single point with band energies (20 atoms, 20 k-points, bands at 13 k-points): 7.7 min on 16 vCPUs (AMD EPYC).", "Together these used 6.1 vCPU-hours."]}}